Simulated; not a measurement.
{"formula": "Tb3FeGaS7", "space_group": "P6_3", "property": "band gap and magnetic moments under pressure", "method": {"name": "r²SCAN, from cells of slightly less and more volume with the shape and atoms relaxed, at 0 K", "program": "our DFT code", "known_error": "In our tests of r²SCAN on nine mostly stiff crystals without moments, the gap's dE/d ln V was on average 1.0 eV from the measured one and its dE/dP 7 meV per GPa, though a soft crystal's error per GPa can be many times that, and those tests say nothing of a magnet's slopes; none of those tests used our PAW files with 4f in the core."}, "notes": ["With 4f held in the core, the band edges are those of the other electrons, and the real crystal may have a 4f level between them.", "The remaining notes are on the crystal's structure and ground state.", "Tb is calculated as trivalent, with its 4f electrons held in the core, so their moment and levels are left out. Its PAW file is pslibrary's, regenerated with an added f projector that was set by agreement with VASP.", "r²SCAN can choose the wrong magnetic order, or give one to a crystal that really has none."], "caution": "Some of these results are doubtful; see the notes after them.", "values": {"gap_slope_with_pressure_meV_per_GPa": -16.8, "gap_slope_with_log_volume_eV": 1.13, "least_direct_gap_slope_with_log_volume_eV": 0.36, "log_moment_slope_with_log_volume": 0.15, "hydrostatic_bulk_modulus_GPa": 67.1}, "structure": {"cell": {"a": 9.642, "c": 6.147}, "sites": [["Tb", "6c", 0.1547, 0.3772, 0], ["Fe", "2a", 0, 0, 0.3263], ["Ga", "2b", "1/3", "2/3", 0.4248], ["S", "2b", "1/3", "2/3", 0.7899], ["S", "6c", 0.0891, 0.5685, 0.2682], ["S", "6c", 0.1022, 0.2375, 0.5858]], "relaxed_in": "r²SCAN", "starting_structure": "a measured one from the Crystallography Open Database"}, "ground_state": {"method": "r²SCAN", "program": "our DFT code", "energy_above_hull_meV_per_atom": 12, "band_gap_eV": 0.71, "magnetic_order_without_4f_moments": "antiferromagnetic", "kind_of_order_is_decided_in_this_method": false}, "notes_on_the_results": {"notes": ["With 2% less and more volume (steps of 0.02 in ln V), and the shape and atoms relaxed, in the same magnetic order, the pressure changes by +1.40 and −1.28 GPa, which is a bulk modulus of 67.1 GPa. Each 1% of volume changes a by 0.33% and c by 0.33%.", "The r²SCAN gap changes by −23 meV when squeezed and by +22 meV when stretched, so dE/d ln V is 1.13 eV and dE/dP is −16.8 meV per GPa.", "The least direct gap changes by −8 meV when squeezed and by +7 meV when stretched, so its dE/d ln V is 0.36 eV and its dE/dP is −5.3 meV per GPa.", "The integral of the spin density's size, which is 0.31 μB per atom, changes by −0.32% when squeezed and by +0.30% when stretched, so d ln m/d ln V is 0.15.", "A slope of under 1 eV in the volume is within the method's error, so even its sign is unsure.", "The remaining notes are on the crystal's structure and ground state.", "The magnetic order is undecided, since the states that were compared may fill their orbitals differently.", "A distortion to a lower symmetry strains the crystal by up to 0.5% and shifts atoms by up to 0.04 Å, which is averaged out in the structure that is given.", "Without a U, the gap in r²SCAN of a compound with moments on an open d shell can be several times too narrow."]}, "run_times": {"this_property": ["Our DFT code, r²SCAN relaxation in a fixed cell, 9 runs (48 atoms, 40 k-points, spin-polarised): from 4.6 min (4 steps) to 8.3 min (5 steps) on 16 vCPUs (AMD EPYC), summing to 58 min.", "Our DFT code, r²SCAN single point, 3 runs (24 atoms, 80 k-points, spin-polarised): 62 to 81 s each on 16 vCPUs (AMD EPYC), summing to 3.6 min.", "Our DFT code, r²SCAN single point with band energies, 3 runs (24 atoms, 80 k-points, bands at 101 k-points, spin-polarised): 1.9 to 2.6 min each on 16 vCPUs (AMD EPYC), summing to 6.9 min.", "Together these used 18 vCPU-hours."]}}